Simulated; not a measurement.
{"formula": "YGaAl2", "space_group": "Cmcm", "property": "relaxed structure and formation energy", "method": {"name": "r²SCAN", "program": "dft", "known_error": "On alloys and other crystals with few anions or none in our tests, it missed measured formation enthalpies by 0.05 eV per atom and volumes by 1.5% on average. Its competing phases and elements may have used any of our builds. Put on one zero, their energies agreed within 0.13 meV per atom in nine of ten, but about one magnetic run in fifty ended in another state."}, "notes": ["The hull is built from a list of measured and predicted phases of these elements, in the same method. Most of those were relaxed by a learned potential and then loosely by DFT, which in a few left the potential's cell as it was.", "In our tests the cohesive energies of 22 transition metals missed by 0.4 eV per atom on average, and a compound carries its elements' errors in proportion.", "The states at the Fermi level are averaged over about 0.1 eV.", "The formation energy is relative to hcp Y (ferromagnetic in r²SCAN, unlike the real metal; the moments lower that metal by about 40 meV per Y atom), α-Ga and fcc Al."], "values": {"formation_energy_eV_per_atom": -0.395, "energy_above_hull_meV_per_atom": 129, "cohesive_energy_eV_per_atom": 3.93, "band_gap_eV": 0.0, "states_at_fermi_level_per_eV_per_atom": 0.61, "unenhanced_sommerfeld_coefficient_mJ_per_K2_per_mol_of_atoms": 1.44, "density_g_per_cm3": 4.3, "volume_Å3_per_atom": 20.52, "magnetic_order": "none", "dimensions_of_bonding": 3, "is_polar": false, "nearest_neighbours_Å": {"Ga–Al": 2.67, "Y–Ga": 2.98}, "neighbours": {"Y": "4 Ga (2 at 2.98 and 2 at 2.99 Å) and 8 Al (4 at 3.18 and 4 at 3.25 Å)", "Ga": "4 Al at 2.67 Å and 4 Y (2 at 2.98 and 2 at 2.99 Å)", "Al": "2 Ga at 2.67 Å, 4 Al (1 at 2.71, 2 at 2.87 and 1 at 3.04 Å) and 4 Y (2 at 3.18 and 2 at 3.25 Å)"}, "lowest_mixture_of_other_formulas": [{"formula": "YAl3", "space_group": "P6_3/mmc", "share_of_atoms": 0.5, "formation_energy_eV_per_atom": -0.468, "structure_is_from": "the Materials Project"}, {"formula": "YGa2", "space_group": "P6/mmm", "share_of_atoms": 0.375, "formation_energy_eV_per_atom": -0.773, "structure_is_from": "the Materials Project"}, {"formula": "Al", "share_of_atoms": 0.125}], "energy_above_that_mixture_meV_per_atom": 129}, "structure": {"cell": {"a": 5.754, "b": 9.95, "c": 5.734}, "sites": [["Y", "4c", 0, 0.2503, 0.25], ["Ga", "4c", 0, 0.667, 0.25], ["Al", "8e", 0.2358, 0, 0]], "relaxed_in": "r²SCAN", "before_relaxation": {"source": "a calculated one from the Alexandria database", "space_group": "Cmcm", "cell": {"a": 5.805, "b": 9.807, "c": 5.789}, "sites": [["Y", "4c", 0, 0.2496, 0.25], ["Ga", "4c", 0, 0.6791, 0.25], ["Al", "8e", 0.2367, 0, 0]]}}, "notes_on_the_results": {"notes": ["DFT reaches this structure both by itself and after a learned potential has taken the relaxation's first steps. No distortion of lower symmetry was looked for, except any that an order of spins or orbitals brings, so the crystal may be unstable against one.", "Another structure of this formula, one from Alexandria in space group P4/mmm, lies 67 meV per atom below the crystal. That structure has a formation energy of −0.463 eV per atom and 19.0 Å³ per atom, and is listed with 4 atoms in its primitive cell. On its own mesh of k-points, that structure's gap is zero in r²SCAN.", "No lower state came from starting with parallel or opposed spins."]}, "run_times": {"relaxation_and_ground_state": ["The learned potential PET-MAD, first guess at the structure, which DFT may not use (8 atoms): 11 s on 4 vCPUs (Intel Xeon).", "r²SCAN single point, 10 runs (8 atoms): from 9 s (192 k-points, light settings) to 26 s (192 k-points, spin-polarised, light settings) on 4 vCPUs (Intel Xeon), summing to 2.5 min.", "r²SCAN single point, 4 runs (16 atoms, spin-polarised, light settings): from 15 s (96 k-points) to 16 s (108 k-points) on 16 vCPUs (Intel Xeon), summing to 63 s.", "r²SCAN relaxation (8 atoms, 240 k-points, 6 steps): 8 s on 16 vCPUs (Intel Xeon).", "r²SCAN relaxation (8 atoms, 96 k-points, 5 steps): 16 s on 4 vCPUs (Intel Xeon).", "r²SCAN single point with band energies (8 atoms, 256 k-points, bands at 240 k-points): 9 s on 16 vCPUs (Intel Xeon).", "Together these used 33 vCPU-minutes."]}}